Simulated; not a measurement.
{"series": "Core levels after adsorption of HfCp(NMe2)3 on Ru(0001)", "what_changes": "how the surface is ended", "about": "These values are gathered from the members' own records, and the series may have further members that aren't given here. A pair of members is compared in the methods that have both. The methods disagree on it if two put it in opposite orders, each by more than any stated margin, and it's otherwise too close to tell if one is within that margin. Signs are counted likewise. A percentage is null where the mean size is within the margin. Agreement between methods doesn't show that they're right.", "quantities": [{"quantity": "Hf 4f7/2 binding energy from the Fermi level, in eV", "methods_and_checks": ["Plane-wave PAW DFT in VASP 6.6.1, as the difference of total energies with and without a core hole, corrected on a surface for the hole's periodic images. Each functional takes the same structure, which r²SCAN+rVV10 in our DFT code relaxed, mostly from a learned potential's proposal. Each element's binding energies are tied to one measured line, so the functionals' agreement on their size shows little, and it's their changes between members that test them. The runs have a frozen core, and on our test molecules r²SCAN's 2p shifts of Al, Si, P and S were on average 6 to 7% larger than all-electron PySCF's, by up to 0.6 eV, and some metals' were off by as large a share or more. A small shift whose initial- and final-state parts nearly cancel can be off by a larger one. A member with unlike atoms of an element gives the sort that its note names. Unless the quantity names an element, that atom can be of another element from one member to the next, as the one that binds comes first. Outside metals each face has its own zero, its vacuum level, so a change of binding energy between faces includes that of their potentials, and spectra wouldn't show it as it stands. Members can differ in their site and coverage, and their own records have the known errors."], "members": [{"member": "bare Ru(0001)", "note": "4f7/2 of Hf in HfCp(NMe2)3, bonded to H, 3 N and C, and to 2 Ru of the surface; its own record has a doubt; its sort is unchecked against measurements", "r²SCAN": 15.18, "RPBE": 15.06, "PBEsol": 14.94}, {"member": "Ru(0001), with a full layer of H in fcc hollows", "note": "4f7/2 of Hf in HfCp(NMe2)3 (which has no bond to the surface), bonded to 3 N and 5 C; its own record has a doubt; its sort is unchecked against measurements", "r²SCAN": 15.16, "RPBE": 15.07}, {"member": "Ru(0001), with a quarter layer of O in hcp hollows (2×2)", "note": "4f7/2 of Hf in HfCp(NMe2)3, bonded to 3 N and 5 C, and to O of the surface; its sort is unchecked against measurements", "r²SCAN": 15.74, "RPBE": 15.58, "PBEsol": 15.42}], "agreement": {"margin": 0.1, "all methods": {"on_each_member's_sign": {"agree": 3, "disagree": 0}, "on_each_pair's_order": {"agree": 2, "disagree": 0, "too_close_to_tell": 1}}, "RPBE against r²SCAN": {"on_each_member's_sign": {"agree": 3, "disagree": 0}, "on_each_pair's_order": {"agree": 2, "disagree": 0, "too_close_to_tell": 1}, "mean_difference": -0.123, "mean_absolute_difference_as_percent_of_the_mean_size": 0.8, "mean_absolute_difference_in_changes_between_members_as_percent_of_their_mean_size": 12.1}, "PBEsol against r²SCAN": {"on_each_member's_sign": {"agree": 2, "disagree": 0}, "on_each_pair's_order": {"agree": 1, "disagree": 0}, "mean_difference": -0.28, "mean_absolute_difference_as_percent_of_the_mean_size": 1.8, "mean_absolute_difference_in_changes_between_members_as_percent_of_their_mean_size": 14.3}}}, {"quantity": "shift from free HfCp(NMe2)3's Hf bonded to 3 N and 5 C, in eV", "methods_and_checks": ["Plane-wave PAW DFT in VASP 6.6.1, as the difference of total energies with and without a core hole, corrected on a surface for the hole's periodic images. Each functional takes the same structure, which r²SCAN+rVV10 in our DFT code relaxed, mostly from a learned potential's proposal. Each element's binding energies are tied to one measured line, so the functionals' agreement on their size shows little, and it's their changes between members that test them. The runs have a frozen core, and on our test molecules r²SCAN's 2p shifts of Al, Si, P and S were on average 6 to 7% larger than all-electron PySCF's, by up to 0.6 eV, and some metals' were off by as large a share or more. A small shift whose initial- and final-state parts nearly cancel can be off by a larger one. A member with unlike atoms of an element gives the sort that its note names. Unless the quantity names an element, that atom can be of another element from one member to the next, as the one that binds comes first. Outside metals each face has its own zero, its vacuum level, so a change of binding energy between faces includes that of their potentials, and spectra wouldn't show it as it stands. Members can differ in their site and coverage, and their own records have the known errors."], "members": [{"member": "bare Ru(0001)", "note": "4f7/2 of Hf in HfCp(NMe2)3, bonded to H, 3 N and C, and to 2 Ru of the surface; counted from free HfCp(NMe2)3's Hf bonded to 3 N and 5 C; its own record has a doubt; its sort is unchecked against measurements", "r²SCAN": -0.22, "RPBE": -0.31, "PBEsol": -0.05}, {"member": "Ru(0001), with a full layer of H in fcc hollows", "note": "4f7/2 of Hf in HfCp(NMe2)3 (which has no bond to the surface), bonded to 3 N and 5 C; counted from free HfCp(NMe2)3's Hf bonded to 3 N and 5 C; its own record has a doubt; its sort is unchecked against measurements", "r²SCAN": -0.28, "RPBE": -0.33}, {"member": "Ru(0001), with a quarter layer of O in hcp hollows (2×2)", "note": "4f7/2 of Hf in HfCp(NMe2)3, bonded to 3 N and 5 C, and to O of the surface; counted from free HfCp(NMe2)3's Hf bonded to 3 N and 5 C; its sort is unchecked against measurements", "r²SCAN": 0.5, "RPBE": 0.36, "PBEsol": 0.55}], "agreement": {"margin": 0.1, "all methods": {"on_each_member's_sign": {"agree": 2, "disagree": 0, "too_close_to_tell": 1}, "on_each_pair's_order": {"agree": 2, "disagree": 0, "too_close_to_tell": 1}}, "RPBE against r²SCAN": {"on_each_member's_sign": {"agree": 3, "disagree": 0}, "on_each_pair's_order": {"agree": 2, "disagree": 0, "too_close_to_tell": 1}, "mean_difference": -0.0933, "mean_absolute_difference_as_percent_of_the_mean_size": 28.0, "mean_absolute_difference_in_changes_between_members_as_percent_of_their_mean_size": 11.5}, "PBEsol against r²SCAN": {"on_each_member's_sign": {"agree": 1, "disagree": 0, "too_close_to_tell": 1}, "on_each_pair's_order": {"agree": 1, "disagree": 0}, "mean_difference": 0.11, "mean_absolute_difference_as_percent_of_the_mean_size": 30.6, "mean_absolute_difference_in_changes_between_members_as_percent_of_their_mean_size": 16.7}}}, {"quantity": "N 1s binding energy from the Fermi level, in eV", "methods_and_checks": ["Plane-wave PAW DFT in VASP 6.6.1, as the difference of total energies with and without a core hole, corrected on a surface for the hole's periodic images. Each functional takes the same structure, which r²SCAN+rVV10 in our DFT code relaxed, mostly from a learned potential's proposal. Each element's binding energies are tied to one measured line, so the functionals' agreement on their size shows little, and it's their changes between members that test them. The runs have a frozen core, and on our test molecules r²SCAN's 2p shifts of Al, Si, P and S were on average 6 to 7% larger than all-electron PySCF's, by up to 0.6 eV, and some metals' were off by as large a share or more. A small shift whose initial- and final-state parts nearly cancel can be off by a larger one. A member with unlike atoms of an element gives the sort that its note names. Unless the quantity names an element, that atom can be of another element from one member to the next, as the one that binds comes first. Outside metals each face has its own zero, its vacuum level, so a change of binding energy between faces includes that of their potentials, and spectra wouldn't show it as it stands. Members can differ in their site and coverage, and their own records have the known errors."], "members": [{"member": "bare Ru(0001)", "note": "1s of N in HfCp(NMe2)3, bonded to 2 C and Hf, and to Ru of the surface; its own record has a doubt; its sort is unchecked against measurements", "r²SCAN": 398.71, "RPBE": 398.72, "PBEsol": 398.85}, {"member": "Ru(0001), with a full layer of H in fcc hollows", "note": "1s of N in HfCp(NMe2)3 (which has no bond to the surface), bonded to 2 C and Hf; its sort is unchecked against measurements", "r²SCAN": 397.24, "RPBE": 397.3}, {"member": "Ru(0001), with a quarter layer of O in hcp hollows (2×2)", "note": "1s of N in HfCp(NMe2)3, bonded to 2 C and Hf, and to Ru of the surface; its sort is unchecked against measurements", "r²SCAN": 398.02, "RPBE": 398.06, "PBEsol": 398.22}], "agreement": {"margin": 0.1, "all methods": {"on_each_member's_sign": {"agree": 3, "disagree": 0}, "on_each_pair's_order": {"agree": 3, "disagree": 0}}, "RPBE against r²SCAN": {"on_each_member's_sign": {"agree": 3, "disagree": 0}, "on_each_pair's_order": {"agree": 3, "disagree": 0}, "mean_difference": 0.0367, "mean_absolute_difference_as_percent_of_the_mean_size": 0.0, "mean_absolute_difference_in_changes_between_members_as_percent_of_their_mean_size": 3.4}, "PBEsol against r²SCAN": {"on_each_member's_sign": {"agree": 2, "disagree": 0}, "on_each_pair's_order": {"agree": 1, "disagree": 0}, "mean_difference": 0.17, "mean_absolute_difference_as_percent_of_the_mean_size": 0.0, "mean_absolute_difference_in_changes_between_members_as_percent_of_their_mean_size": 8.7}}}, {"quantity": "shift from free HfCp(NMe2)3's N bonded to 2 C and Hf, in eV", "methods_and_checks": ["Plane-wave PAW DFT in VASP 6.6.1, as the difference of total energies with and without a core hole, corrected on a surface for the hole's periodic images. Each functional takes the same structure, which r²SCAN+rVV10 in our DFT code relaxed, mostly from a learned potential's proposal. Each element's binding energies are tied to one measured line, so the functionals' agreement on their size shows little, and it's their changes between members that test them. The runs have a frozen core, and on our test molecules r²SCAN's 2p shifts of Al, Si, P and S were on average 6 to 7% larger than all-electron PySCF's, by up to 0.6 eV, and some metals' were off by as large a share or more. A small shift whose initial- and final-state parts nearly cancel can be off by a larger one. A member with unlike atoms of an element gives the sort that its note names. Unless the quantity names an element, that atom can be of another element from one member to the next, as the one that binds comes first. Outside metals each face has its own zero, its vacuum level, so a change of binding energy between faces includes that of their potentials, and spectra wouldn't show it as it stands. Members can differ in their site and coverage, and their own records have the known errors."], "members": [{"member": "bare Ru(0001)", "note": "1s of N in HfCp(NMe2)3, bonded to 2 C and Hf, and to Ru of the surface; counted from free HfCp(NMe2)3's N bonded to 2 C and Hf (the mean of 3 such atoms, at 402.88 eV in r²SCAN, which lie from 402.71 to 402.98); its own record has a doubt; its sort is unchecked against measurements", "r²SCAN": 0.88, "RPBE": 0.76, "PBEsol": 0.94}, {"member": "Ru(0001), with a full layer of H in fcc hollows", "note": "1s of N in HfCp(NMe2)3 (which has no bond to the surface), bonded to 2 C and Hf; counted from free HfCp(NMe2)3's N bonded to 2 C and Hf (the mean of 3 such atoms, at 402.88 eV in r²SCAN, which lie from 402.71 to 402.98); its sort is unchecked against measurements", "r²SCAN": -0.63, "RPBE": -0.68}, {"member": "Ru(0001), with a quarter layer of O in hcp hollows (2×2)", "note": "1s of N in HfCp(NMe2)3, bonded to 2 C and Hf, and to Ru of the surface; counted from free HfCp(NMe2)3's N bonded to 2 C and Hf (the mean of 3 such atoms, at 402.88 eV in r²SCAN, which lie from 402.71 to 402.98); its sort is unchecked against measurements", "r²SCAN": 0.35, "RPBE": 0.26, "PBEsol": 0.45}], "agreement": {"margin": 0.1, "all methods": {"on_each_member's_sign": {"agree": 3, "disagree": 0}, "on_each_pair's_order": {"agree": 3, "disagree": 0}}, "RPBE against r²SCAN": {"on_each_member's_sign": {"agree": 3, "disagree": 0}, "on_each_pair's_order": {"agree": 3, "disagree": 0}, "mean_difference": -0.0867, "mean_absolute_difference_as_percent_of_the_mean_size": 14.0, "mean_absolute_difference_in_changes_between_members_as_percent_of_their_mean_size": 4.6}, "PBEsol against r²SCAN": {"on_each_member's_sign": {"agree": 2, "disagree": 0}, "on_each_pair's_order": {"agree": 1, "disagree": 0}, "mean_difference": 0.08, "mean_absolute_difference_as_percent_of_the_mean_size": 13.0, "mean_absolute_difference_in_changes_between_members_as_percent_of_their_mean_size": 7.5}}}, {"quantity": "C 1s binding energy from the Fermi level, in eV", "methods_and_checks": ["Plane-wave PAW DFT in VASP 6.6.1, as the difference of total energies with and without a core hole, corrected on a surface for the hole's periodic images. Each functional takes the same structure, which r²SCAN+rVV10 in our DFT code relaxed, mostly from a learned potential's proposal. Each element's binding energies are tied to one measured line, so the functionals' agreement on their size shows little, and it's their changes between members that test them. The runs have a frozen core, and on our test molecules r²SCAN's 2p shifts of Al, Si, P and S were on average 6 to 7% larger than all-electron PySCF's, by up to 0.6 eV, and some metals' were off by as large a share or more. A small shift whose initial- and final-state parts nearly cancel can be off by a larger one. A member with unlike atoms of an element gives the sort that its note names. Unless the quantity names an element, that atom can be of another element from one member to the next, as the one that binds comes first. Outside metals each face has its own zero, its vacuum level, so a change of binding energy between faces includes that of their potentials, and spectra wouldn't show it as it stands. Members can differ in their site and coverage, and their own records have the known errors."], "members": [{"member": "bare Ru(0001)", "note": "1s of C in HfCp(NMe2)3, bonded to H and 2 C, and to 2 Ru of the surface; its own record has a doubt; its sort is unchecked against measurements", "r²SCAN": 284.37, "RPBE": 284.38, "PBEsol": 284.5}, {"member": "Ru(0001), with a full layer of H in fcc hollows", "note": "1s of C in HfCp(NMe2)3 (which has no bond to the surface), bonded to 3 H and N; its sort is unchecked against measurements", "r²SCAN": 284.84, "RPBE": 284.87}, {"member": "Ru(0001), with a quarter layer of O in hcp hollows (2×2)", "note": "1s of C in HfCp(NMe2)3, bonded to 3 H and N; the mean of 4 at 285.25 and 2 at 285.03 in r²SCAN; its sort is unchecked against measurements", "r²SCAN": 285.17, "RPBE": 285.18, "PBEsol": 285.14}]}, {"quantity": "shift from free HfCp(NMe2)3's C bonded to H, 2 C and Hf, in eV", "methods_and_checks": ["Plane-wave PAW DFT in VASP 6.6.1, as the difference of total energies with and without a core hole, corrected on a surface for the hole's periodic images. Each functional takes the same structure, which r²SCAN+rVV10 in our DFT code relaxed, mostly from a learned potential's proposal. Each element's binding energies are tied to one measured line, so the functionals' agreement on their size shows little, and it's their changes between members that test them. The runs have a frozen core, and on our test molecules r²SCAN's 2p shifts of Al, Si, P and S were on average 6 to 7% larger than all-electron PySCF's, by up to 0.6 eV, and some metals' were off by as large a share or more. A small shift whose initial- and final-state parts nearly cancel can be off by a larger one. A member with unlike atoms of an element gives the sort that its note names. Unless the quantity names an element, that atom can be of another element from one member to the next, as the one that binds comes first. Outside metals each face has its own zero, its vacuum level, so a change of binding energy between faces includes that of their potentials, and spectra wouldn't show it as it stands. Members can differ in their site and coverage, and their own records have the known errors."], "members": [{"member": "bare Ru(0001)", "note": "1s of C in HfCp(NMe2)3, bonded to H and 2 C, and to 2 Ru of the surface; counted from free HfCp(NMe2)3's C bonded to H, 2 C and Hf; its own record has a doubt; its sort is unchecked against measurements", "r²SCAN": -0.52, "RPBE": -0.6, "PBEsol": -0.32}, {"member": "Ru(0001), with a full layer of H in fcc hollows", "note": "1s of C in HfCp(NMe2)3 (which has no bond to the surface), bonded to H, 2 C and Hf; counted from free HfCp(NMe2)3's C bonded to H, 2 C and Hf; its own record has a doubt; its sort is unchecked against measurements. With a hole in every cell the work function is under 2 eV, so the species probably draws too many electrons.", "r²SCAN": -0.31, "RPBE": -0.37}, {"member": "Ru(0001), with a quarter layer of O in hcp hollows (2×2)", "note": "1s of C in HfCp(NMe2)3, bonded to H, 2 C and Hf; counted from free HfCp(NMe2)3's C bonded to H, 2 C and Hf; its sort is unchecked against measurements", "r²SCAN": -0.13, "RPBE": -0.25, "PBEsol": -0.07}], "agreement": {"margin": 0.1, "all methods": {"on_each_member's_sign": {"agree": 2, "disagree": 0, "too_close_to_tell": 1}, "on_each_pair's_order": {"agree": 3, "disagree": 0}}, "RPBE against r²SCAN": {"on_each_member's_sign": {"agree": 3, "disagree": 0}, "on_each_pair's_order": {"agree": 3, "disagree": 0}, "mean_difference": -0.0867, "mean_absolute_difference_as_percent_of_the_mean_size": 27.1, "mean_absolute_difference_in_changes_between_members_as_percent_of_their_mean_size": 15.4}, "PBEsol against r²SCAN": {"on_each_member's_sign": {"agree": 1, "disagree": 0, "too_close_to_tell": 1}, "on_each_pair's_order": {"agree": 1, "disagree": 0}, "mean_difference": 0.13, "mean_absolute_difference_as_percent_of_the_mean_size": 40.0, "mean_absolute_difference_in_changes_between_members_as_percent_of_their_mean_size": 35.9}}}, {"quantity": "shift from free HfCp(NMe2)3's C bonded to 3 H and N, in eV", "methods_and_checks": ["Plane-wave PAW DFT in VASP 6.6.1, as the difference of total energies with and without a core hole, corrected on a surface for the hole's periodic images. Each functional takes the same structure, which r²SCAN+rVV10 in our DFT code relaxed, mostly from a learned potential's proposal. Each element's binding energies are tied to one measured line, so the functionals' agreement on their size shows little, and it's their changes between members that test them. The runs have a frozen core, and on our test molecules r²SCAN's 2p shifts of Al, Si, P and S were on average 6 to 7% larger than all-electron PySCF's, by up to 0.6 eV, and some metals' were off by as large a share or more. A small shift whose initial- and final-state parts nearly cancel can be off by a larger one. A member with unlike atoms of an element gives the sort that its note names. Unless the quantity names an element, that atom can be of another element from one member to the next, as the one that binds comes first. Outside metals each face has its own zero, its vacuum level, so a change of binding energy between faces includes that of their potentials, and spectra wouldn't show it as it stands. Members can differ in their site and coverage, and their own records have the known errors."], "members": [{"member": "bare Ru(0001)", "note": "1s of C in HfCp(NMe2)3, bonded to 3 H and N; counted from free HfCp(NMe2)3's C bonded to 3 H and N; its own record has a doubt; its sort is unchecked against measurements", "r²SCAN": 0.02, "RPBE": -0.14, "PBEsol": 0.04}, {"member": "Ru(0001), with a full layer of H in fcc hollows", "note": "1s of C in HfCp(NMe2)3 (which has no bond to the surface), bonded to 3 H and N; counted from free HfCp(NMe2)3's C bonded to 3 H and N; its sort is unchecked against measurements", "r²SCAN": -0.9, "RPBE": -0.96}, {"member": "Ru(0001), with a quarter layer of O in hcp hollows (2×2)", "note": "1s of C in HfCp(NMe2)3, bonded to 3 H and N; the mean of 4 at -0.30 and 2 at -0.51 in r²SCAN; counted from free HfCp(NMe2)3's C bonded to 3 H and N; its sort is unchecked against measurements", "r²SCAN": -0.37, "RPBE": -0.47, "PBEsol": -0.29}], "agreement": {"margin": 0.1, "all methods": {"on_each_member's_sign": {"agree": 2, "disagree": 0, "too_close_to_tell": 1}, "on_each_pair's_order": {"agree": 3, "disagree": 0}}, "RPBE against r²SCAN": {"on_each_member's_sign": {"agree": 2, "disagree": 0, "too_close_to_tell": 1}, "on_each_pair's_order": {"agree": 3, "disagree": 0}, "mean_difference": -0.107, "mean_absolute_difference_as_percent_of_the_mean_size": 24.8, "mean_absolute_difference_in_changes_between_members_as_percent_of_their_mean_size": 10.9}, "PBEsol against r²SCAN": {"on_each_member's_sign": {"agree": 1, "disagree": 0, "too_close_to_tell": 1}, "on_each_pair's_order": {"agree": 1, "disagree": 0}, "mean_difference": 0.05, "mean_absolute_difference_as_percent_of_the_mean_size": 25.6, "mean_absolute_difference_in_changes_between_members_as_percent_of_their_mean_size": 15.4}}}, {"quantity": "shift from the substrate's own line, of a surface atom that the species has changed, in eV", "methods_and_checks": ["Plane-wave PAW DFT in VASP 6.6.1, as the difference of total energies with and without a core hole, corrected on a surface for the hole's periodic images. Each functional takes the same structure, which r²SCAN+rVV10 in our DFT code relaxed, mostly from a learned potential's proposal. Each element's binding energies are tied to one measured line, so the functionals' agreement on their size shows little, and it's their changes between members that test them. The runs have a frozen core, and on our test molecules r²SCAN's 2p shifts of Al, Si, P and S were on average 6 to 7% larger than all-electron PySCF's, by up to 0.6 eV, and some metals' were off by as large a share or more. A small shift whose initial- and final-state parts nearly cancel can be off by a larger one. A member with unlike atoms of an element gives the sort that its note names. Unless the quantity names an element, that atom can be of another element from one member to the next, as the one that binds comes first. Outside metals each face has its own zero, its vacuum level, so a change of binding energy between faces includes that of their potentials, and spectra wouldn't show it as it stands. Members can differ in their site and coverage, and their own records have the known errors."], "members": [{"member": "bare Ru(0001)", "note": "3d5/2 of surface Ru bonded to 9 Ru, and to 2 C of the species; its own record has a doubt; its sort is unchecked against measurements", "r²SCAN": -0.3, "RPBE": -0.27, "PBEsol": -0.27}, {"member": "Ru(0001), with a quarter layer of O in hcp hollows (2×2)", "note": "3d5/2 of surface Ru bonded to O and 9 Ru, and to N of the species; its sort is unchecked against measurements", "r²SCAN": 0.14, "RPBE": 0.13, "PBEsol": 0.15}], "agreement": {"margin": 0.1, "all methods": {"on_each_member's_sign": {"agree": 2, "disagree": 0}, "on_each_pair's_order": {"agree": 1, "disagree": 0}}, "RPBE against r²SCAN": {"on_each_member's_sign": {"agree": 2, "disagree": 0}, "on_each_pair's_order": {"agree": 1, "disagree": 0}, "mean_difference": 0.01, "mean_absolute_difference_as_percent_of_the_mean_size": 9.1, "mean_absolute_difference_in_changes_between_members_as_percent_of_their_mean_size": 9.1}, "PBEsol against r²SCAN": {"on_each_member's_sign": {"agree": 2, "disagree": 0}, "on_each_pair's_order": {"agree": 1, "disagree": 0}, "mean_difference": 0.02, "mean_absolute_difference_as_percent_of_the_mean_size": 9.1, "mean_absolute_difference_in_changes_between_members_as_percent_of_their_mean_size": 4.5}}}]}